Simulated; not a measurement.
{"series": "GaN with 8 Zn on cation sites and 8 Hf on cation sites, in a cell of 48 formula units, as a film", "what_changes": "the strain", "about": "These values are gathered from the members' own records, and the series may have further members that aren't given here. A pair of members is compared in the methods that have both. The methods disagree on it if two put it in opposite orders, each by more than any stated margin, and it's otherwise too close to tell if one is within that margin. Signs are counted likewise. A percentage is null where the mean size is within the margin. Agreement between methods doesn't show that they're right.", "quantities": [{"quantity": "the wurtzite phase's gap, in eV", "methods_and_checks": ["DFT, from structures that the learned potential PET-MAD proposed. Each semilocal functional has its own relaxations, and any other method is a single point on those of r²SCAN+rVV10. A film is a bulk cell, strained from its own composition's stress-free wurtzite phase. The gap counts a defect's level. The nearest checks against measurements follow. The HSE06 gap, against AlScN, AlBN, AlYN and ZnMgO films: 12% off on 13 values (mark 10%); the changes are 39% off; 7 of 8 go the right way. This missed our marks."], "members": [{"member": "-2%", "r²SCAN+rVV10": 1.69, "r²SCAN": 1.71, "PBEsol": 1.28, "LDA": 1.45, "HSE06": 2.55}, {"member": "0%", "r²SCAN+rVV10": 1.68, "r²SCAN": 1.69, "PBEsol": 1.27, "LDA": 1.45, "HSE06": 2.54}, {"member": "2%", "r²SCAN+rVV10": 1.64, "r²SCAN": 1.65, "PBEsol": 1.24, "LDA": 1.41, "HSE06": 2.5}], "agreement": {"margin": 0.03, "all methods": {"on_each_member's_sign": {"agree": 3, "disagree": 0}, "on_each_pair's_order": {"agree": 1, "disagree": 0, "too_close_to_tell": 2}}, "r²SCAN against r²SCAN+rVV10": {"on_each_member's_sign": {"agree": 3, "disagree": 0}, "on_each_pair's_order": {"agree": 2, "disagree": 0, "too_close_to_tell": 1}, "mean_difference": 0.0133, "mean_absolute_difference_as_percent_of_the_mean_size": 0.8, "mean_absolute_difference_in_changes_between_members_as_percent_of_their_mean_size": 20.0}, "PBEsol against r²SCAN+rVV10": {"on_each_member's_sign": {"agree": 3, "disagree": 0}, "on_each_pair's_order": {"agree": 1, "disagree": 0, "too_close_to_tell": 2}, "mean_difference": -0.407, "mean_absolute_difference_as_percent_of_the_mean_size": 24.4, "mean_absolute_difference_in_changes_between_members_as_percent_of_their_mean_size": 20.0}, "LDA against r²SCAN+rVV10": {"on_each_member's_sign": {"agree": 3, "disagree": 0}, "on_each_pair's_order": {"agree": 2, "disagree": 0, "too_close_to_tell": 1}, "mean_difference": -0.233, "mean_absolute_difference_as_percent_of_the_mean_size": 14.0, "mean_absolute_difference_in_changes_between_members_as_percent_of_their_mean_size": 20.0}, "HSE06 against r²SCAN+rVV10": {"on_each_member's_sign": {"agree": 3, "disagree": 0}, "on_each_pair's_order": {"agree": 2, "disagree": 0, "too_close_to_tell": 1}, "mean_difference": 0.86, "mean_absolute_difference_as_percent_of_the_mean_size": 51.5, "mean_absolute_difference_in_changes_between_members_as_percent_of_their_mean_size": 0.0}}}, {"quantity": "the barrier to uniform reversal by the layered hexagonal structure, in meV per formula unit", "methods_and_checks": ["DFT, from structures that the learned potential PET-MAD proposed. Each semilocal functional has its own relaxations, and any other method is a single point on those of r²SCAN+rVV10. A film is a bulk cell, strained from its own composition's stress-free wurtzite phase. A barrier is its top over the starting state, so it leaves out the larger climb from any lower structure on the way. Barriers have no measured values. The nearest checks against measurements follow, for r²SCAN+rVV10. The steepest slope of a uniform reversal's energy against its polarisation, in stress-free cells, against alloy films' coercive fields: 4.0 times as large on 9 values (mark 50%). This missed our marks. In clamped AlScN it's 6 times. Films switch by nuclei and moving walls. That slope's relative changes, against those of coercive fields: the changes are 39% off; 12 of 14 go the right way. This met our marks."], "members": [{"member": "-2%", "r²SCAN+rVV10": 474.9, "r²SCAN": 463.4, "PBEsol": 447.9, "LDA": 473.3, "HSE06": 475.5}, {"member": "0%", "r²SCAN+rVV10": 373.6, "r²SCAN": 371.6, "PBEsol": 353.1, "LDA": 371.0, "HSE06": 381.2}, {"member": "2%", "r²SCAN+rVV10": 284.7, "r²SCAN": 288.8, "PBEsol": 268.5, "LDA": 280.3, "HSE06": 296.6}], "agreement": {"margin": 2.0, "all methods": {"on_each_member's_sign": {"agree": 3, "disagree": 0}, "on_each_pair's_order": {"agree": 3, "disagree": 0}}, "r²SCAN against r²SCAN+rVV10": {"on_each_member's_sign": {"agree": 3, "disagree": 0}, "on_each_pair's_order": {"agree": 3, "disagree": 0}, "mean_difference": -3.13, "mean_absolute_difference_as_percent_of_the_mean_size": 1.6, "mean_absolute_difference_in_changes_between_members_as_percent_of_their_mean_size": 8.2}, "PBEsol against r²SCAN+rVV10": {"on_each_member's_sign": {"agree": 3, "disagree": 0}, "on_each_pair's_order": {"agree": 3, "disagree": 0}, "mean_difference": -21.2, "mean_absolute_difference_as_percent_of_the_mean_size": 5.6, "mean_absolute_difference_in_changes_between_members_as_percent_of_their_mean_size": 5.7}, "LDA against r²SCAN+rVV10": {"on_each_member's_sign": {"agree": 3, "disagree": 0}, "on_each_pair's_order": {"agree": 3, "disagree": 0}, "mean_difference": -2.87, "mean_absolute_difference_as_percent_of_the_mean_size": 0.8, "mean_absolute_difference_in_changes_between_members_as_percent_of_their_mean_size": 1.5}, "HSE06 against r²SCAN+rVV10": {"on_each_member's_sign": {"agree": 3, "disagree": 0}, "on_each_pair's_order": {"agree": 3, "disagree": 0}, "mean_difference": 6.7, "mean_absolute_difference_as_percent_of_the_mean_size": 1.8, "mean_absolute_difference_in_changes_between_members_as_percent_of_their_mean_size": 5.9}}}, {"quantity": "the barrier on the lowest free path found, in meV per formula unit", "methods_and_checks": ["DFT, from structures that the learned potential PET-MAD proposed. Each semilocal functional has its own relaxations, and any other method is a single point on those of r²SCAN+rVV10. A film is a bulk cell, strained from its own composition's stress-free wurtzite phase. A barrier is its top over the starting state, so it leaves out the larger climb from any lower structure on the way. On a free path the rows of atoms needn't reverse in step, so its barrier depends on the cell's size. The main method is r²SCAN+rVV10. The other methods have only the saddle that is highest in the main one. Barriers have no measured values. The nearest checks against measurements follow, for r²SCAN+rVV10. The steepest slope of a uniform reversal's energy against its polarisation, in stress-free cells, against alloy films' coercive fields: 4.0 times as large on 9 values (mark 50%). This missed our marks. In clamped AlScN it's 6 times. Films switch by nuclei and moving walls. That slope's relative changes, against those of coercive fields: the changes are 39% off; 12 of 14 go the right way. This met our marks."], "members": [{"member": "-2%", "r²SCAN+rVV10": 105.8, "r²SCAN": 98.7, "PBEsol": 98.9, "LDA": 106.4, "HSE06": 94.5}, {"member": "0%", "r²SCAN+rVV10": 96.6, "r²SCAN": 91.0, "PBEsol": 90.6, "LDA": 96.9, "HSE06": 88.3}, {"member": "2%", "r²SCAN+rVV10": 80.3, "r²SCAN": 75.8, "PBEsol": 75.0, "LDA": 80.5, "HSE06": 73.8}], "agreement": {"margin": 2.0, "all methods": {"on_each_member's_sign": {"agree": 3, "disagree": 0}, "on_each_pair's_order": {"agree": 3, "disagree": 0}}, "r²SCAN against r²SCAN+rVV10": {"on_each_member's_sign": {"agree": 3, "disagree": 0}, "on_each_pair's_order": {"agree": 3, "disagree": 0}, "mean_difference": -5.73, "mean_absolute_difference_as_percent_of_the_mean_size": 6.1, "mean_absolute_difference_in_changes_between_members_as_percent_of_their_mean_size": 10.2}, "PBEsol against r²SCAN+rVV10": {"on_each_member's_sign": {"agree": 3, "disagree": 0}, "on_each_pair's_order": {"agree": 3, "disagree": 0}, "mean_difference": -6.07, "mean_absolute_difference_as_percent_of_the_mean_size": 6.4, "mean_absolute_difference_in_changes_between_members_as_percent_of_their_mean_size": 6.3}, "LDA against r²SCAN+rVV10": {"on_each_member's_sign": {"agree": 3, "disagree": 0}, "on_each_pair's_order": {"agree": 3, "disagree": 0}, "mean_difference": 0.367, "mean_absolute_difference_as_percent_of_the_mean_size": 0.4, "mean_absolute_difference_in_changes_between_members_as_percent_of_their_mean_size": 1.6}, "HSE06 against r²SCAN+rVV10": {"on_each_member's_sign": {"agree": 3, "disagree": 0}, "on_each_pair's_order": {"agree": 3, "disagree": 0}, "mean_difference": -8.7, "mean_absolute_difference_as_percent_of_the_mean_size": 9.2, "mean_absolute_difference_in_changes_between_members_as_percent_of_their_mean_size": 18.8}}}, {"quantity": "the polarisation that reverses by the layered hexagonal structure, in μC/cm²", "methods_and_checks": ["DFT, from structures that the learned potential PET-MAD proposed. Each semilocal functional has its own relaxations, and any other method is a single point on those of r²SCAN+rVV10. A film is a bulk cell, strained from its own composition's stress-free wurtzite phase. The nearest checks against measurements follow, for r²SCAN+rVV10. The polarisation, against the remanent one of AlScN, AlBN, AlYN, AlGdN, GaScN and ZnMgO films: 7% off on 15 values (mark 10%); the changes are 37% off; 6 of 6 go the right way. This met our marks."], "members": [{"member": "-2%", "r²SCAN+rVV10": 132.8, "r²SCAN": 132.1, "PBEsol": 132.8, "LDA": 135.6}, {"member": "0%", "r²SCAN+rVV10": 123.2, "r²SCAN": 122.9, "PBEsol": 123.2, "LDA": 125.6}, {"member": "2%", "r²SCAN+rVV10": 113.6, "r²SCAN": 113.8, "PBEsol": 113.6, "LDA": 115.4}], "agreement": {"margin": 0.3, "all methods": {"on_each_member's_sign": {"agree": 3, "disagree": 0}, "on_each_pair's_order": {"agree": 3, "disagree": 0}}, "r²SCAN against r²SCAN+rVV10": {"on_each_member's_sign": {"agree": 3, "disagree": 0}, "on_each_pair's_order": {"agree": 3, "disagree": 0}, "mean_difference": -0.267, "mean_absolute_difference_as_percent_of_the_mean_size": 0.3, "mean_absolute_difference_in_changes_between_members_as_percent_of_their_mean_size": 4.7}, "PBEsol against r²SCAN+rVV10": {"on_each_member's_sign": {"agree": 3, "disagree": 0}, "on_each_pair's_order": {"agree": 3, "disagree": 0}, "mean_difference": 0.0, "mean_absolute_difference_as_percent_of_the_mean_size": 0.0, "mean_absolute_difference_in_changes_between_members_as_percent_of_their_mean_size": 0.0}, "LDA against r²SCAN+rVV10": {"on_each_member's_sign": {"agree": 3, "disagree": 0}, "on_each_pair's_order": {"agree": 3, "disagree": 0}, "mean_difference": 2.33, "mean_absolute_difference_as_percent_of_the_mean_size": 1.9, "mean_absolute_difference_in_changes_between_members_as_percent_of_their_mean_size": 5.2}}}]}